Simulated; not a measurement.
{"formula": "HoAcO3", "space_group": "Pnma", "property": "relaxed structure and formation energy", "method": {"name": "r²SCAN", "program": "Our DFT code, and our DFT code for spin–orbit coupling", "known_error": "On compounds of trivalent lanthanides with 4f in the core in our tests, it missed measured volumes by 1.5% and five formation enthalpies by 0.1 eV per atom on average."}, "notes": ["A learned potential took the relaxation's first steps, and DFT finished it. No distortion of lower symmetry was looked for, except any that an order of spins or orbitals brings, so the crystal may be unstable against one.", "The values with spin–orbit coupling rest on a further run, with no atom moved. All the others leave it out.", "The hull is built from a list of measured and predicted phases of these elements, in the same method. Most of those were relaxed by a learned potential and then loosely by DFT, which in a few left the potential's cell as it was.", "A label such as O1 counts that element's sites, in the structure's order.", "Our list of phases has no other structure of this formula, so none was compared.", "Ho is calculated as trivalent, with its 4f electrons held in the core, so their moment and levels are left out. Its PAW file is pslibrary's, regenerated with an added f projector that was set by agreement with VASP.", "Actinium has no stable isotope, so this crystal is radioactive.", "The gap in r²SCAN is usually too narrow, but the 4f levels that are left out, above all Pr's and Tb's, can really lie inside a wide gap, and make the real one narrower still."], "structure": {"cell": {"a": 6.149, "b": 8.571, "c": 5.993}, "sites": [["Ho", "4a", 0, 0, 0], ["Ac", "4c", 0.0465, 0.25, 0.487], ["O", "4c", 0.4554, 0.25, 0.6106], ["O", "8d", 0.2005, 0.5594, 0.6996]], "relaxed_in": "r²SCAN", "before_relaxation": {"source": "a calculated one from the Open Quantum Materials Database", "space_group": "Pnma", "cell": {"a": 6.152, "b": 8.551, "c": 5.975}, "sites": [["Ho", "4a", 0, 0, 0], ["Ac", "4c", 0.0475, 0.25, 0.4879], ["O", "4c", 0.4513, 0.25, 0.6129], ["O", "8d", 0.1973, 0.5594, 0.6959]]}}, "values": {"formation_energy_eV_per_atom": -3.787, "energy_above_hull_meV_per_atom": 0, "band_gap_eV": 5.01, "gap_is_direct": false, "least_direct_gap_eV": 5.09, "density_g_per_cm3": 9.25, "volume_Å3_per_atom": 15.79, "magnetic_order_without_4f_moments": "none", "formation_energy_with_spin_orbit_eV_per_atom": -3.786, "band_gap_with_spin_orbit_eV": 4.98, "least_direct_gap_with_spin_orbit_eV": 5.02, "dimensions_of_bonding": 3, "is_polar": false, "nearest_neighbours_Å": {"Ho–O": 2.24, "Ac–O": 2.48}, "neighbours": {"Ho": "6 O (2 at 2.24, 2 at 2.25 and 2 at 2.26 Å) [HoO₆ octahedron]", "Ac": "8 O at 2.48 to 3.09 Å [2 more O at 3.62 to 3.71 Å]", "O1": "2 Ho at 2.26 Å and 2 Ac at 2.48 and 2.62 Å", "O2": "2 Ho at 2.24 and 2.25 Å (146° apart) and 3 Ac (1 at 2.50, 1 at 2.84 and 1 at 3.09 Å)"}, "shortest_distances_of_other_pairs_Å": {"Ho–Ac": 3.52}, "lowest_mixture_of_other_formulas": [{"formula": "Ac2O3", "space_group": "P-3m1", "share_of_atoms": 0.5, "formation_energy_eV_per_atom": -3.6, "structure_is_from": "the Materials Project"}, {"formula": "Ho2O3", "space_group": "Ia-3", "share_of_atoms": 0.5, "formation_energy_eV_per_atom": -3.938, "structure_is_from": "the Materials Project"}], "energy_above_that_mixture_meV_per_atom": -18}, "notes_on_the_results": {"notes": ["The earlier builds can't add it with PAW files that hold 4f electrons in the core. The two runs' gaps are 4.96 eV with the coupling and 4.99 eV without it, and the gap that is given adds that change to the ground state's own.", "Through its 6 O, Ho shares faces with 2 Ac, edges with 4 Ac, and corners with 6 Ho (Ho–O–Ho 143 to 146°) and 2 Ac. Through its 8 O, Ac shares faces with 2 Ho, edges with 4 Ho and 4 Ac, and corners with 2 Ho and 6 Ac.", "The formation energy is relative to hcp Ho (with weak ferromagnetic 5d moments in r²SCAN; another order or stacking of that metal may lie slightly lower), fcc Ac and O₂ molecules.", "Formation energies here have false steps from one lanthanide to the next. In our tests against measurement, and relative to La₂O₃, the sesquioxides in plain r²SCAN are bound too weakly by 0.4 eV for each Pr, 0.25 for Nd and 0.1 for Sm, and too strongly for Tb to Tm. The steps are smaller in alloys. The energy above the hull mostly cancels these steps. These calculations overstate the lanthanides' contraction. In our r²SCAN tests against measured cells, insulators' volumes were typically 2% too large with Pr or Nd and 1 to 2% too small with Dy to Tm, against 0.5% too large with Y, La or Lu.", "No moments survive from a start with parallel spins.", "The band gap is indirect, from a point near k = (0.15, 0, 0.33) to Γ. The least direct gap lies at Γ. Here k is in the reciprocal axes of the conventional cell."]}, "run_times": {"relaxation_and_ground_state": ["The learned potential PET-OMat, first guess at the structure, which DFT may not use (20 atoms): 9 s on 4 vCPUs (AMD EPYC).", "Our DFT code, r²SCAN single point, 2 runs (20 atoms): 53 s (144 k-points) and 77 s (36 k-points, spin-polarised) on 4 vCPUs (Intel Xeon).", "Our DFT code, r²SCAN relaxation (20 atoms, 36 k-points, 7 steps): 52 s on 16 vCPUs (Intel Xeon).", "Our DFT code, r²SCAN single point with band energies (20 atoms, 36 k-points, bands at 73 k-points): 9 s on 16 vCPUs (AMD EPYC).", "Our DFT code, r²SCAN single point with band energies, 2 runs (20 atoms, 36 k-points): 24 s (bands at 11 k-points) and 33 s (bands at 10 k-points) on 4 vCPUs (Intel Xeon).", "Our DFT code, r²SCAN single point with band energies (20 atoms, 24 k-points, bands at 14 k-points): 51 s on 4 vCPUs (Intel Xeon).", "Our DFT code, r²SCAN+SOC single point with band energies (20 atoms, 24 k-points, bands at 14 k-points, with a search for the band edges over many further k-points): 3.3 min on 4 vCPUs (Intel Xeon).", "Together these used 46 vCPU-minutes."]}}